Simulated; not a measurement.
{"material": "A free film of wurtzite (P6₃mc) ZnO with (0001) faces, 7 layers of cations thick, in a 2×2 cell, at its crystal's own lattice, with 2 × (OH⁻ added on the polarisation's positive face and H⁺ added on its negative one) in the cell", "series": ["A free film of wurtzite (P6₃mc) ZnO with (0001) faces, in a 2×2 cell, at its crystal's own lattice, with 2 × (OH⁻ added on the polarisation's positive face and H⁺ added on its negative one) in the cell. What changes is the thickness."], "method": "Plane-wave PAW DFT in VASP 6.6.1, with static nuclei and a 600 eV cutoff, on a neutral periodic film of Zn28O30H4 with 14 Å of vacuum and a dipole correction. It was cut from the crystal's r²SCAN+rVV10 structure (indexed on a cell of 3.231, 3.231 and 5.200 Å at 90.0°, 90.0° and 120.0°), with a face of 6.461 × 6.461 Å at 60.0°. Energies are on a 3×3 k-mesh. Levels are on a 3×3 one with Γ, which can miss a band's edge, and so are HSE06's energies, as differences from r²SCAN+rVV10's. One-shot HSE06 is HSE06's energy and levels on r²SCAN+rVV10's orbitals, without self-consistency. There is no vibrational energy, substrate or electrode. The learned potential PET-MAD, with an electrostatic term of ours, relaxed 882 arrangements of a face on 1 cut of the crystal, with the inside held, and then 29 whole films. With its steps, r²SCAN+rVV10 relaxed 2 structures, and this is the lowest that keeps the phase. The others ended +0.08 eV from it. No larger cell was searched, and no other phase unless the film fell into it. Its cations were cut only as they can be in the face's smallest cell. Every atom was free, with no symmetry. The other functionals' values are single points on that structure and on its crystal's. By our own marks, a film keeps its phase if at most a twentieth of its middle layers' bonds break, as few are new, and as vectors they lie within 0.28 Å of the crystal's on average. A bond that moves by over 1.2 Å counts as broken.", "known_errors": ["We have no measured energy for this sort of ending.", "The crystals' ionisation energies in HSE06, one-shot or self-consistent, against 9 from photoemission on oxides and GaN: 7% off on average (our mark is 10%), and 3 are too large in size; the changes between them are 71% off (mark 50%), and 24 of 27 go the right way. This missed our marks.", "A search with twice the effort, from another seed, found a lower form, by over 0.02 J/m², in 3 of 34 films with an ending or moved ions that keep their phase. The largest gain was 0.09 J/m², or 8% of their mean surface energy.", "The records give the forms so found, but a film with no such start may have missed as much.", "With hydrogen on the faces, the levels depend on which of several nearly tied arrangements is lowest. In 33 of our first 94 watered films with several forms, those within 0.1 eV of each other differed by over 0.5 eV in the vacuum's step, and by up to 1.9 eV, or 30% of an ionisation energy.", "In PBEsol, Quantum ESPRESSO's energies for each area differ from VASP's by 1.1% on average, in 82 of our bare films.", "On average over the 27 of our bare ZnO films that had both, one-shot HSE06 differs from self-consistent HSE06 by 0.4% in the energy for each area, +0.32 eV (+5.0%) in the ionisation energy and +0.09 eV (+3.4%) in the gap."], "thickness_at_the_crystal's_density_nm": 1.82, "r²SCAN+rVV10_phase": "Of the 64 bonds that its middle has as cut, it has broken 0, and it has made 0 new. As vectors they lie 0.05 Å from the crystal's. The coordination there is 4.0. So it keeps its phase.", "energies": {"about": "The film's energy over that of its crystal and the gases, for the area of its two faces, so it's their mean. The cell takes up 2 H2O, as free molecules at 0 K.", "surface_energy_J_per_m2": {"r²SCAN+rVV10": 0.615, "r²SCAN": 0.49, "PBEsol": 0.462, "LDA": 0.492, "one-shot HSE06": 0.444, "spread_as_percent_of_the_main_value": 28}, "the_compound's_usual_phase": "wurtzite (P6₃mc)", "the_film's_energy_over_that_phase's_crystal_and_the_gases_meV_per_cation": {"r²SCAN+rVV10": 99.1, "r²SCAN": 78.9, "PBEsol": 74.4, "LDA": 79.3, "one-shot HSE06": 71.5}, "energy_of_the_change_from_the_bare_film_eV": {"for": "each pair of charges", "r²SCAN+rVV10": -3.299, "r²SCAN": -3.25, "PBEsol": -2.861, "LDA": -2.91, "methods_agree_on_the_sign": "yes"}}, "r²SCAN+rVV10_stress": {"about": "The film's stress beyond its crystal's, as the mean of its two faces. It's positive where a face would shrink, and x is along the cell's first axis.", "surface_stress_N_per_m": {"xx": 1.12, "yy": 1.16, "xy": 0.08}}, "r²SCAN+rVV10_polarisation": {"the_crystal's_bound_charge_by_formal_charges": "1.92 e on each face of the cell (85 μC/cm²), positive on the top", "opposite_charge_of_the_moved_ions_e": 2, "cations'_mean_shift_against_the_anions_along_x_y_and_the_normal_A": {"in_the_crystal": [0.0, 0.0, 0.624], "in_the_film's_middle": [0.0, 0.001, 0.644]}, "about_that_shift": "The film's is the crystal's, plus the mean change in each middle cation's offset from the centre of the 5 anions that are its nearest in the unstrained crystal.", "that_shift_in_the_middle_along_the_crystal's_as_percent_of_it": 103}, "levels_eV": {"the_top's_vacuum_over_the_bottom's": {"r²SCAN+rVV10": -0.42, "r²SCAN": -0.41, "PBEsol": -0.34, "LDA": -0.38}, "about_the_edges": "Against the vacuum beside each face. The film's own edges are its last filled and first empty levels, wherever in the film they lie. The crystal's edges are those of the bulk, placed by the mean potential at the middle layers' cations, so they leave out surface states and confinement.", "the_film's_own_edges": {"r²SCAN+rVV10": {"top": {"ionisation_energy": 4.25, "electron_affinity": 3.02}, "bottom": {"ionisation_energy": 4.67, "electron_affinity": 3.44}, "gap": 1.23}, "one-shot HSE06": {"top": {"ionisation_energy": 5.31, "electron_affinity": 2.72}, "bottom": {"ionisation_energy": 5.73, "electron_affinity": 3.14}, "gap": 2.58}}, "the_crystal's_edges": {"r²SCAN+rVV10": {"top": {"ionisation_energy": 4.37, "electron_affinity": 3.19}, "bottom": {"ionisation_energy": 4.79, "electron_affinity": 3.6}, "gap": 1.18}, "one-shot HSE06": {"top": {"ionisation_energy": 5.44, "electron_affinity": 2.85}, "bottom": {"ionisation_energy": 5.85, "electron_affinity": 3.27}, "gap": 2.58}}}, "r²SCAN+rVV10_structure": {"about": "Coordinations are Hoppe's effective ones, with their weighted bond lengths. An anion's charge is Bader's, with its hydrogens'. A face's anions are those down to 1.2 Å under its outer layer of cations.", "space_group_within_0.05_A": "P1", "its_cut_leaves_two_like_faces": false, "the_crystal": {"coordination": 4.0, "bond_A": 1.969, "bader_charge_e": 1.27, "anions": ["8 O on 4 cations at 1.97 Å, -1.27 e"]}, "layers_of_cations_from_the_top": {"coordination": [4.3, 4.0, 4.0, 4.0, 4.0, 4.0, 3.8], "bond_A": [2.029, 1.974, 1.971, 1.971, 1.971, 1.972, 1.956], "bader_charge_e": [1.29, 1.27, 1.27, 1.27, 1.27, 1.27, 1.27]}, "spacings_between_them_A": [2.623, 2.603, 2.608, 2.608, 2.609, 2.615], "their_changes_from_the_crystal's_percent": [0.9, 0.1, 0.3, 0.3, 0.3, 0.6], "each_face's_anions_and_any_foreign_ones_inside": {"top": ["4 O on 4 cations at 1.98 Å, -1.26 e", "2 OH on 3 cations at 2.17 Å, -0.70 e"], "bottom": ["2 O on 3 cations at 1.89 Å, -1.25 e", "2 OH on 3 cations at 2.05 Å, -0.65 e"]}, "cell_A": [[6.461, 0.0, 0.0], [3.231, 5.596, 0.0], [0.0, 0.0, 33.5]], "fractional_positions": {"H": "0.0334 0.4348 0.7905; 0.5334 0.4348 0.7905; 0.3385 0.8323 0.2095; 0.8383 0.3330 0.2095", "O": "0.0215 0.4584 0.7621; 0.5215 0.4584 0.7621; 0.3329 0.8352 0.7103; 0.8329 0.8352 0.7103; 0.3379 0.3254 0.6996; 0.8379 0.3254 0.6996; 0.1646 0.6722 0.6282; 0.6646 0.6722 0.6282; 0.6731 0.1552 0.6259; 0.1731 0.1552 0.6258; 0.3338 0.3342 0.5496; 0.8337 0.3342 0.5496; 0.8366 0.8283 0.5488; 0.3365 0.8283 0.5488; 0.1678 0.1653 0.4716; 0.6677 0.1652 0.4716; 0.6682 0.6647 0.4711; 0.1681 0.6646 0.4710; 0.8347 0.3308 0.3937; 0.3343 0.8318 0.3936; 0.3347 0.3306 0.3933; 0.8342 0.8316 0.3932; 0.6669 0.6625 0.3156; 0.1669 0.1627 0.3156; 0.1687 0.6643 0.3154; 0.6685 0.1645 0.3153; 0.3366 0.8308 0.2383; 0.8365 0.3309 0.2382; 0.8377 0.8318 0.2377; 0.3376 0.3320 0.2377", "Zn": "0.6832 0.6345 0.7284; 0.1832 0.6345 0.7284; 0.1613 0.1784 0.7204; 0.6613 0.1784 0.7204; 0.8351 0.8312 0.6502; 0.3351 0.8312 0.6502; 0.8355 0.3304 0.6420; 0.3355 0.3303 0.6420; 0.1664 0.6687 0.5694; 0.6663 0.6687 0.5694; 0.6704 0.1610 0.5674; 0.1704 0.1609 0.5674; 0.3340 0.3330 0.4908; 0.8339 0.3329 0.4908; 0.8353 0.8305 0.4903; 0.3352 0.8304 0.4903; 0.1679 0.1651 0.4129; 0.6675 0.1644 0.4128; 0.6682 0.6648 0.4126; 0.1676 0.6641 0.4125; 0.8334 0.3287 0.3352; 0.3331 0.8293 0.3351; 0.3359 0.3314 0.3345; 0.8357 0.8319 0.3345; 0.6806 0.6747 0.2578; 0.1806 0.1749 0.2577; 0.1589 0.6530 0.2558; 0.6588 0.1531 0.2557"}}, "run_times": ["a crystal's r²SCAN+rVV10 relaxation in VASP, with steps from PET-MAD (4 atoms): 283 s on 8 vCPUs (AMD EPYC).", "a search of the faces with the learned potential PET-MAD, 5 runs (14 to 62 atoms): 244 to 409 s each on 16 vCPUs (AMD EPYC).", "a film's r²SCAN+rVV10 relaxation in VASP, with steps from PET-MAD, 2 runs (62 atoms): 1,213 to 1,722 s each on 32 vCPUs (AMD EPYC).", "relaxations with the learned potential PET-MAD (62 atoms): 34 s on 8 vCPUs (AMD EPYC).", "a film's single points in VASP, in r²SCAN+rVV10, r²SCAN, PBEsol and the LDA, with Bader's charges by critic2 (62 atoms): 2,192 s on 32 vCPUs (AMD EPYC).", "a film's one-shot HSE06 single point in VASP, after one in r²SCAN+rVV10 (62 atoms): 1,741 s on 32 vCPUs (AMD EPYC).", "a crystal's single points in VASP, in r²SCAN+rVV10, r²SCAN, PBEsol and the LDA, with Bader's charges by critic2 (16 atoms): 358 s on 16 vCPUs (Intel Xeon).", "a crystal's one-shot HSE06 single point in VASP, after one in r²SCAN+rVV10 (16 atoms): 521 s on 16 vCPUs (AMD EPYC).", "a crystal's single points in VASP, in r²SCAN+rVV10, r²SCAN, PBEsol and the LDA, with Bader's charges by critic2, 2 runs (4 atoms): 164 to 258 s each on 8 vCPUs (AMD EPYC).", "a crystal's one-shot HSE06 single point in VASP, after one in r²SCAN+rVV10 (4 atoms): 370 s on 8 vCPUs (AMD EPYC).", "a film's r²SCAN+rVV10 relaxation in VASP, with steps from PET-MAD, 3 runs (14 atoms): 646 to 2,383 s each on 16 vCPUs (AMD EPYC).", "a film's single points in VASP, in r²SCAN+rVV10, r²SCAN, PBEsol and the LDA, with Bader's charges by critic2 (14 atoms): 832 s on 16 vCPUs (AMD EPYC).", "a film's r²SCAN+rVV10 single point in VASP, as a triplet (14 atoms): 617 s on 16 vCPUs (AMD EPYC).", "a molecule's r²SCAN+rVV10 relaxation in VASP, and its single points in the other functionals (3 atoms): 457 s on 16 vCPUs (AMD EPYC)."]}